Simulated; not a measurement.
{"formula": "Fe3Ni", "space_group": "Fm-3m", "property": "relaxed structure and formation energy", "method": {"name": "r²SCAN", "program": "dft", "known_error": "On magnetic metals in our tests, it missed measured formation enthalpies by 0.08 eV per atom and volumes by 2% on average. Its competing phases and elements may have used one too. Put on one zero, their energies agreed within 0.13 meV per atom in nine of ten, but about one magnetic run in fifty ended in another state."}, "notes": ["A learned potential took the relaxation's first steps, and DFT finished it. No distortion of lower symmetry was looked for, except any that an order of spins or orbitals brings, so the crystal may be unstable against one.", "The hull is built from a list of measured and predicted phases of these elements, in the same method. Most of those were relaxed by a learned potential and then loosely by DFT, which in a few left the potential's cell as it was.", "In our tests the cohesive energies of 22 transition metals missed by 0.4 eV per atom on average, and a compound carries its elements' errors in proportion.", "The states at the Fermi level are averaged over about 0.1 eV.", "A label such as Fe1 counts that element's sites, in the structure's order.", "The formation energy is relative to ferromagnetic bcc Fe and ferromagnetic fcc Ni.", "The relaxed crystal is itself among the listed phases, one from the Materials Project.", "r²SCAN puts the magnetic metals Cr, Fe and Co too low in energy beside many of their compounds, so one that has been made can seem unstable, most of all where that element is among its competing phases. In our tests, the formation energies of CoSb, Co₂P, Zr₂Co, HfCo₂, FeGe, FeSi and Cr₃Si lay about 0.1 to 0.2 eV per atom above measured ones, but those of Pt's alloys with Cr or Fe (CrPt₃, FePt, FePt₃ and Fe₃Pt) lay about as far below.", "r²SCAN can give a metal moments that are too large, or that the real one lacks, and can choose the wrong order."], "structure": {"cell": {"a": 5.704}, "sites": [["Fe", "4a", 0, 0, 0], ["Fe", "8c", 0.25, 0.25, 0.25], ["Ni", "4b", 0.5, 0.5, 0.5]], "relaxed_in": "r²SCAN", "before_relaxation": {"source": "a calculated one from the Open Quantum Materials Database", "space_group": "Fm-3m", "cell": {"a": 5.681}, "sites": [["Fe", "4a", 0, 0, 0], ["Fe", "8c", 0.25, 0.25, 0.25], ["Ni", "4b", 0.5, 0.5, 0.5]]}}, "values": {"formation_energy_eV_per_atom": -0.039, "energy_above_hull_meV_per_atom": 27, "cohesive_energy_eV_per_atom": 4.7, "band_gap_eV": 0.0, "states_at_fermi_level_per_eV_per_atom": 0.69, "unenhanced_sommerfeld_coefficient_mJ_per_K2_per_mol_of_atoms": 1.64, "density_g_per_cm3": 8.1, "volume_Å3_per_atom": 11.6, "magnetic_order": "ferromagnetic", "kind_of_order_is_decided_in_this_method": true, "net_moment_μB_per_formula_unit": 9.39, "dimensions_of_bonding": 3, "is_polar": false, "nearest_neighbours_Å": {"Fe–Fe": 2.47, "Fe–Ni": 2.47}, "neighbours": {"Fe1": "8 Fe at 2.47 Å and 6 Ni at 2.85 Å", "Fe2": "10 Fe (4 at 2.47 and 6 at 2.85 Å) and 4 Ni at 2.47 Å", "Ni": "14 Fe (8 at 2.47 and 6 at 2.85 Å)"}, "lowest_mixture_of_other_formulas": [{"formula": "Fe8Ni", "space_group": "I4/mmm", "share_of_atoms": 0.643, "formation_energy_eV_per_atom": -0.044, "structure_is_from": "Alexandria"}, {"formula": "FeNi", "space_group": "P4/mmm", "share_of_atoms": 0.357, "formation_energy_eV_per_atom": -0.105, "structure_is_from": "the Materials Project"}], "energy_above_that_mixture_meV_per_atom": 27}, "notes_on_the_results": {"notes": ["Another structure of this formula, one built by analogy with a form of Fe₃Co, in space group P4/mmm, lies 2 meV per atom below the crystal, which counts as a tie, and has nearly the same volume."]}, "run_times": {"relaxation_and_ground_state": ["The learned potential PET-OMat, first guess at the structure, which DFT may not use (4 atoms): 9 s on 4 vCPUs (Intel Xeon).", "r²SCAN single point, 10 runs: from 6 s (4 atoms, 1,024 k-points, light settings) to 20 s (8 atoms, 512 k-points, spin-polarised, light settings) on 4 vCPUs (AMD EPYC), summing to 2.1 min.", "r²SCAN single point, 3 runs (spin-polarised): from 11 s (16 atoms, 256 k-points, light settings) to 26 s (16 atoms, 490 k-points) on 16 vCPUs (AMD EPYC), summing to 49 s.", "r²SCAN relaxation (4 atoms, 9×9×9 k-mesh, spin-polarised, 4 steps): 12 s on 4 vCPUs (AMD EPYC).", "r²SCAN relaxation, 3 runs (spin-polarised): from 10 s (4 atoms, 17×17×17 k-mesh, 5 steps) to 22 s (16 atoms, 210 k-points, 8 steps) on 16 vCPUs (AMD EPYC), summing to 46 s.", "r²SCAN single point (4 atoms, 1,024 k-points, spin-polarised, light settings): 13 s on 4 vCPUs (AMD EPYC).", "r²SCAN single point with band energies (4 atoms, 17×17×17 k-mesh, bands at 145 k-points, spin-polarised): 20 s on 4 vCPUs (AMD EPYC).", "Together these used 37 vCPU-minutes."]}}